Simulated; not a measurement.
{"formula": "HfTe5", "space_group": "Cmcm", "property": "electron–phonon coupling and superconductivity", "method": {"name": "An attempt at harmonic phonons and their coupling to the electrons by linear response in r²SCAN, without spin–orbit coupling", "program": "dft", "known_error": "In our tests, several metals that have been made had an imaginary phonon in PBEsol, and of the 48 that didn't, three had one in r²SCAN."}, "notes": ["The second relaxation and the linear response have no dispersion forces."], "caution": "The crystal's structure or ground state is in some doubt; see the notes after the results.", "values": {"electron_phonon_coupling_lambda": null, "superconducting_temperature_K": null}, "structure": {"cell": {"a": 3.997, "b": 14.731, "c": 13.71}, "sites": [["Hf", "4c", 0, 0.184, 0.25], ["Te", "4c", 0, 0.8335, 0.25], ["Te", "8f", 0, 0.2891, 0.0657], ["Te", "8f", 0, 0.4294, 0.6495]], "relaxed_in": "r²SCAN+rVV10", "starting_structure": "a measured one from the Crystallography Open Database"}, "ground_state": {"method": "r²SCAN+rVV10", "program": "dft", "energy_above_hull_meV_per_atom": 0, "magnetic_order": "none"}, "notes_on_the_results": {"notes": ["No value is given. Its phonons are real at the calculated wavevectors but come out imaginary between them, as they do in a crystal that is nearly unstable, or on a mesh that is too coarse. One such is 5.0i meV, at q = (0, 1, 0) in the reciprocal axes of the cell that is given, which may be a real instability or the interpolation's fault. There were 2 runs, in which the phonons' mesh, the k-points and the Fermi surface's mesh stood for supercells of the following widths. At 13, 38 and 101 Å, some phonons came out imaginary between the calculated wavevectors. At 15, 31 and 92 Å, the same happened. No larger mesh was tried, by our limits on a calculation's memory and time. For the linear response, the crystal was first relaxed again in r²SCAN, where its volume is 5.4% larger and its cell's proportions change by 3%.", "The remaining notes are on the crystal's structure and ground state.", "The ground state's bands, in r²SCAN+rVV10, touch or overlap only slightly, and that functional can close a real gap.", "Spin–orbit coupling takes the ground state's density of states at the Fermi level from 0.04 to 0.01 per eV per atom."]}, "run_times": {"this_property": ["r²SCAN single point (12 atoms, 24 k-points): 13 s on 4 vCPUs (AMD EPYC).", "r²SCAN relaxation, 2 runs (12 atoms): 24 s (96 k-points, 8 steps) and 29 s (240 k-points, 7 steps) on 16 vCPUs (AMD EPYC).", "r²SCAN DFPT electron–phonon coupling with its ground state, Boltzmann resistivity and Eliashberg equations, stopped early after an imaginary phonon, 2 runs (12 atoms): 3.4 h (135 k-points, 5-point q-mesh) and 5.0 h (80 k-points, 10-point q-mesh) on 60 vCPUs (Intel Xeon).", "Together these used 501 vCPU-hours."]}}